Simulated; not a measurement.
{"formula": "BaZnVF7", "space_group": "P2_1/c", "property": "relaxed structure and formation energy", "method": {"name": "r²SCAN+U (U = 1 eV on V)", "program": "dft", "known_error": "On oxides and halides with a U in our tests, it missed measured formation enthalpies by 0.03 eV per atom and volumes by 1% on average. Its competing phases and elements may have used any of our builds. Put on one zero, their energies agreed within 0.13 meV per atom in nine of ten, but about one magnetic run in fifty ended in another state."}, "notes": ["A learned potential took the relaxation's first steps, and DFT finished it. No distortion of lower symmetry was looked for, except any that an order of spins or orbitals brings, so the crystal may be unstable against one.", "The hull is built from a list of measured and predicted phases of these elements, in the same method. Most of those were relaxed by a learned potential and then loosely by DFT, which in a few left the potential's cell as it was.", "The energies of the metals with a U, and of O₂, F₂ and Cl₂, each have a shift that is fitted to measured formation enthalpies.", "In our tests on fluorides of Cr and Co, the method favoured the metal's higher valence by about 0.2 eV per metal atom, which bears on the energy above the hull.", "A label such as F1 counts that element's sites, in the structure's order.", "The formation energy is relative to bcc Ba, hcp Zn, V's fitted energy and F₂'s fitted energy.", "Our list of phases has no other structure of this formula, so none was compared.", "The relaxed crystal is itself among the listed phases, one from the Materials Project.", "In our tests on five chlorides and bromides, the gap in r²SCAN with a U was up to 1.5 eV too narrow. We have tested no fluoride, whose gap may be several eV too narrow.", "r²SCAN+U can choose the wrong magnetic order, or give one to a crystal that really has none."], "caution": "Some of these results are doubtful; see the notes after them.", "values": {"formation_energy_eV_per_atom": -3.36, "energy_above_hull_meV_per_atom": 0, "band_gap_eV": 1.81, "gap_is_direct": false, "least_direct_gap_eV": 1.82, "density_g_per_cm3": 4.87, "volume_Å3_per_atom": 13.19, "magnetic_order": "ferromagnetic", "kind_of_order_is_decided_in_this_method": false, "net_moment_μB_per_formula_unit": 2.0, "dimensions_of_bonding": 3, "is_polar": false, "nearest_neighbours_Å": {"V–F": 1.87, "Zn–F": 1.91, "Ba–F": 2.64}, "neighbours": {"Ba": "12 F at 2.64 to 3.14 Å [BaF₁₂ anticuboctahedron]", "Zn": "6 F at 1.91 to 2.24 Å [ZnF₆ octahedron, uneven bonds, angles 76 to 103°]", "V": "6 F at 1.87 to 2.01 Å [VF₆ octahedron, angles 85 to 96°]", "F1, F4 and F7": "1 V at 1.93 to 2.01 Å, 1 Zn at 2.04 to 2.24 Å (V–F–Zn 98 to 130°) and 2 Ba at 2.89 to 3.14 Å", "F2": "1 Zn at 1.91 Å and 2 Ba at 2.64 and 2.65 Å", "F3 and F5": "1 V at 1.93 to 1.99 Å, 1 Zn at 1.99 to 2.01 Å (V–F–Zn 122 to 126°) and 1 Ba at 2.93 to 2.98 Å", "F6": "1 V at 1.87 Å and 2 Ba at 2.72 and 2.76 Å"}, "shortest_distances_of_other_pairs_Å": {"Zn–V": 3.15, "Ba–Zn": 3.76, "Ba–V": 3.8}, "lowest_mixture_of_other_formulas": [{"formula": "BaVF5", "space_group": "P2_12_12_1", "share_of_atoms": 0.7, "formation_energy_eV_per_atom": -3.684, "structure_is_by_analogy": true}, {"formula": "ZnF2", "space_group": "P4_2/mnm", "share_of_atoms": 0.3, "formation_energy_eV_per_atom": -2.605, "structure_is_from": "the Materials Project"}], "energy_above_that_mixture_meV_per_atom": 0}, "structure": {"cell": {"a": 5.583, "b": 9.914, "c": 9.544, "beta": 92.86}, "sites": [["Ba", "4e", 0.2398, 0.183, 0.0014], ["Zn", "4e", 0.1965, 0.6009, 0.8117], ["V", "4e", 0.3035, 0.6118, 0.1893], ["F", "4e", 0.0201, 0.7053, 0.2448], ["F", "4e", 0.1134, 0.5422, 0.6245], ["F", "4e", 0.1324, 0.0553, 0.6272], ["F", "4e", 0.2442, 0.692, 0.0026], ["F", "4e", 0.3923, 0.0566, 0.3786], ["F", "4e", 0.3876, 0.5411, 0.3667], ["F", "4e", 0.4765, 0.7194, 0.7518]], "relaxed_in": "r²SCAN+U (U = 1 eV on V)", "before_relaxation": {"source": "a calculated one from the Materials Project", "space_group": "P2_1/c", "cell": {"a": 5.671, "b": 10.106, "c": 9.7, "beta": 92.83}, "sites": [["Ba", "4e", 0.2385, 0.1817, 0.0015], ["Zn", "4e", 0.1965, 0.6005, 0.8107], ["V", "4e", 0.3051, 0.6118, 0.1893], ["F", "4e", 0.0209, 0.708, 0.2464], ["F", "4e", 0.1115, 0.5418, 0.6241], ["F", "4e", 0.1358, 0.0535, 0.6284], ["F", "4e", 0.2412, 0.6922, 0.0023], ["F", "4e", 0.3876, 0.0577, 0.3794], ["F", "4e", 0.3897, 0.5409, 0.3677], ["F", "4e", 0.4787, 0.7209, 0.7493]]}}, "notes_on_the_results": {"notes": ["The lowest orders that were compared lie within 1 meV per magnetic atom of each other, so in this method the crystal would order only below about 10 K, if at all, unless other pairs of spins couple more strongly.", "Through its 12 F, Ba shares faces with 1 Zn and 1 V, edges with 4 Ba, 2 Zn and 2 V, and corners with 2 Ba, 3 Zn and 3 V. Through its 6 F, Zn shares a face with 1 Ba, edges with 2 Ba and 1 V, and corners with 3 Ba and 3 V. Through its 6 F, V shares a face with 1 Ba, edges with 2 Ba and 1 Zn, and corners with 3 Ba and 3 Zn.", "The magnetic order is undecided, since the lowest states are too close to rank with confidence.", "The gap depends on the order: in r²SCAN+U and on the same k-points, another state, with opposed spins and no net moment, has a gap that is 0.05 eV wider.", "Occupations of the d shells' natural orbitals, out of 1 for each spin, with U = 1 eV on V: V, majority 0.99 × 2, 0.22, 0.18, 0.12 and minority 0.19, 0.16, 0.09, 0.07 × 2.", "The electrons with a U may settle in several states, and this is the lowest that a search found in this cell.", "The band gap is indirect, from the zone-boundary point k = (0.5, 0, 0) to Γ. Both edges of the gap belong to the majority spin. The least direct gap within one spin lies at Γ. Here k is in the reciprocal axes of the conventional cell."]}, "run_times": {"relaxation_and_ground_state": ["The learned potential PET-OMat, first guess at the structure, which DFT may not use (40 atoms): 14 s on 4 vCPUs (AMD EPYC).", "r²SCAN+U single point, 23 runs (spin-polarised): from 11 s (40 atoms, 12 k-points, light settings) to 3.7 min (40 atoms, 84 k-points) on 16 vCPUs (AMD EPYC), summing to 16 min.", "r²SCAN+U single point (40 atoms, 20 k-points, light settings): 29 s on 4 vCPUs (AMD EPYC).", "r²SCAN+U search for the lowest filling of the orbitals, 2 runs (40 atoms, 6 k-points, spin-polarised, light settings): 1.7 to 19 min each on 4 vCPUs (AMD EPYC).", "r²SCAN+U relaxation (40 atoms, 20 k-points, spin-polarised, 10 steps): 74 s on 16 vCPUs (AMD EPYC).", "r²SCAN+U single point with band energies, 2 runs (40 atoms, 84 k-points, spin-polarised): 45 s (bands at 11 k-points) and 85 s (bands at 75 k-points) on 16 vCPUs (AMD EPYC).", "Together these used 6.7 vCPU-hours."]}}